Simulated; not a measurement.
{"formula": "HgBeSe2", "space_group": "I-42d", "property": "Raman spectrum", "method": {"name": "harmonic modes at Γ, from force constants, Born charges and Raman tensors by perturbation theory in r²SCAN, with Placzek's formula for a powder's areas at 532 nm and 300 K, off resonance", "program": "The DFT code, with our own scripts for the modes, their symmetries and their areas", "known_error": "In our tests on 40 insulators, half of 110 measured Raman lines were met within 1.4%, and nine in ten within 7%; the line of largest area was the one that is measured strongest in 8 of 10 crystals (whose spectra we took from memory), and no efficiency was set against a measured one."}, "notes": ["Strongest means of largest area. Widths aren't calculated, and a narrow line may stand taller.", "Only a few kinds of bond are examined in naming a mode's motion, so it may also stretch others.", "Stability away from Γ wasn't calculated.", "The values leave out spin–orbit coupling.", "The remaining notes are on the crystal's structure and ground state.", "The gap in r²SCAN is typically 20 to 30% too narrow, by our tests."], "caution": "Some of these results are doubtful; see the notes after them.", "values": {"lines_allowed_by_symmetry": 13, "strongest_line_cm-1": 50, "strongest_line_percent_of_area": 51, "strongest_line_efficiency_1e-9_per_cm_per_sr": 6300, "total_efficiency_1e-9_per_cm_per_sr": 12000, "lines": [{"frequency_cm-1": 37, "symmetry": "E", "area_percent_of_strongest": null, "kinetic_energy_and_motion": "Hg 82%, Se 18%"}, {"frequency_cm-1": 49, "symmetry": "B1", "area_percent_of_strongest": null, "kinetic_energy_and_motion": "Hg 92%"}, {"frequency_cm-1": 50, "symmetry": "B2", "area_percent_of_strongest": 100, "kinetic_energy_and_motion": "Se 53%, Hg 41%"}, {"frequency_cm-1": 99, "symmetry": "E", "area_percent_of_strongest": 11, "kinetic_energy_and_motion": "Se 57%, Hg 38%"}, {"frequency_cm-1": 167, "symmetry": "E", "area_percent_of_strongest": 2, "kinetic_energy_and_motion": "Se 86%"}, {"frequency_cm-1": 173, "symmetry": "E", "area_percent_of_strongest": 5, "kinetic_energy_and_motion": "Se 86%"}, {"frequency_cm-1": 176, "symmetry": "A1", "area_percent_of_strongest": 55, "kinetic_energy_and_motion": "Se 100%"}, {"frequency_cm-1": 177, "symmetry": "B2", "area_percent_of_strongest": 15, "kinetic_energy_and_motion": "Se 93%"}, {"frequency_cm-1": 186, "symmetry": "B1", "area_percent_of_strongest": "<1", "kinetic_energy_and_motion": "Se 92%"}, {"frequency_cm-1": 419, "symmetry": "E", "area_percent_of_strongest": "<1", "kinetic_energy_and_motion": "Be 93%; stretches Be–Se"}, {"frequency_cm-1": 444, "symmetry": "B2", "area_percent_of_strongest": 2, "kinetic_energy_and_motion": "Be 89%; stretches Be–Se"}, {"frequency_cm-1": 466, "symmetry": "E", "area_percent_of_strongest": 6, "kinetic_energy_and_motion": "Be 96%; stretches Be–Se"}, {"frequency_cm-1": 483, "symmetry": "B1", "area_percent_of_strongest": 2, "kinetic_energy_and_motion": "Be 98%; stretches Be–Se"}], "optical_modes_by_where_symmetry_allows_them": {"Raman": "A1 + 3B1", "Raman and infrared": "3B2 + 6E", "neither Raman nor infrared": "2A2"}, "mean_electronic_permittivity": 7.88}, "structure": {"cell": {"a": 5.743, "c": 10.849}, "sites": [["Hg", "4a", 0, 0, 0], ["Be", "4b", 0, 0, 0.5], ["Se", "8d", 0.3128, 0.25, 0.125]], "relaxed_in": "r²SCAN", "starting_structure": "a calculated one from the Alexandria database"}, "ground_state": {"method": "r²SCAN", "program": "dft", "energy_above_hull_meV_per_atom": 30, "magnetic_order": "none"}, "notes_on_the_results": {"notes": ["Its lines under 50 cm⁻¹ aren't counted among the strongest, in the shares or in the efficiencies. They lie close to the laser's own line, and their areas go nearly as the inverse square of an unsure frequency. As calculated, and in percent of the strongest line above 50 cm⁻¹, those areas are 26 at 37 and under 1 at 49 cm⁻¹.", "In the vibration at 50 cm⁻¹, with the largest move of an atom taken as 0.1 Å, the first-order changes of length include −0.04 to +0.04 Å for Hg–Se (2.67 Å long).", "With a least direct gap of only 1.37 eV in r²SCAN, the Raman strengths are rough, and in our test a gap of 1.2 eV gave ZnO the wrong strongest line. They grow fast as a gap narrows, so any error in the gap shows in them, and a laser of 2.33 eV that is near the real gap, or above it, gives other strengths, by resonance.", "Polar modes are given at their transverse frequencies, with only the Raman area that is scattered within about 15 cm⁻¹ of those. Their longitudinal and oblique waves scatter at other frequencies, up to 496 cm⁻¹, and are left out of the lines, the total and the shares."]}, "run_times": {"this_property": ["r²SCAN DFPT Γ-point phonons, permittivity and Born charges with their ground state (8 atoms, 147 k-points, further k-points of its own for the field's response): 46 s on 16 vCPUs (AMD EPYC).", "r²SCAN DFPT Raman tensors and χ⁽²⁾ with their ground state (8 atoms, 4×4×4 k-mesh, 8×8×8 k-mesh for the density and further k-points of its own for the field's response): 4.4 min on 16 vCPUs (AMD EPYC).", "Together these used 83 vCPU-minutes."]}}